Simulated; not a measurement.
{"formula": "La4GeSb2Te", "space_group": "P2/m", "property": "optical response and colour of a metal", "method": {"name": "r²SCAN+rVV10", "program": "dft", "known_error": "In our tests on 21 metals, its reflectance near 633 nm missed the measured one by 4 percentage points in the median, but by 19 to 28 in copper, TiN and AuAl₂, and in an earlier test by 38 in VN."}, "notes": ["The spectrum is that of independent particles, without local fields or spin–orbit coupling. The free electrons' damping isn't calculated, but taken as 0.1 eV. The transitions between bands are smeared by 0.1 eV, and their lifetimes, which would smooth peaks and dips, are left out.", "A reflectance is a flat surface's at normal incidence, and the colour is that of its mirror reflection in daylight. They and ε are means over polarisations. The film is free-standing and has that mean ε, and the sunlight is AM1.5G. The sphere is far smaller than the wavelength, and a value for a range is a mean over photon energy.", "r²SCAN+rVV10 misplaces the f levels of La, so the transitions from or to them are unreliable."], "caution": "Some of these results are doubtful; see the notes after them.", "structure": {"cell": {"a": 7.888, "b": 4.554, "c": 7.915, "beta": 109.27}, "sites": [["La", "2m", 0.2482, 0, 0.7627], ["La", "2n", 0.2415, 0.5, 0.2377], ["Ge", "1a", 0, 0, 0], ["Sb", "1e", 0.5, 0.5, 0], ["Sb", "1g", 0.5, 0, 0.5], ["Te", "1f", 0, 0.5, 0.5]], "relaxed_in": "r²SCAN+rVV10", "starting_structure": "a calculated one from the Alexandria database"}, "values": {"unscreened_plasma_energy_of_free_electrons_eV": null, "polarisation_of_plasmon_and_onset": "none, as they are those of the mean ε", "lowest_plasmon_eV": null, "interband_onset_eV": null, "reflectance_percent": {"450 nm": 34, "550 nm": 34, "633 nm": 34, "650 nm": 34}, "permittivity_at_633_nm": {"ε1": 7.2, "ε2": 8.8}, "interband_ε2": {"0.5 eV": 26, "0.75 eV": 15, "1 eV": 11, "1.25 eV": 11, "1.5 eV": 10, "2 eV": 8.8, "3 eV": 10, "5 eV": 10}, "colour_CIELAB": {"L*": 65, "a*": 0, "b*": 0, "C*": 0}, "sunlight_absorbed_by_an_opaque_piece_percent": 63, "daylight_through_a_10_nm_film_percent": 42, "width_of_hyperbolic_range_eV": 0.0, "absorption_of_a_small_sphere_in_water_um2_per_um3": {"400 to 700 nm": 13, "700 to 1350 nm": 6.4}, "mean_interband_ε2_from_800_to_2500_nm": 13}, "ground_state": {"method": "r²SCAN+rVV10", "program": "dft", "energy_above_hull_meV_per_atom": 25, "magnetic_order": "none"}, "notes_on_the_results": {"notes": ["In this method it is a semimetal, whose few free carriers depend on how the Fermi level is smeared. Their plasma energy comes out about 1.4 eV (1.5 at 31° from a, 1.4 along b and 1.3 at 51° from c), which is too rough to count as a value, and the plasmon gets none either.", "Up to 8 eV, the mean ε₂ of the transitions between bands has a local peak of 10 at 4.9 eV. It is already over 1 at 0.3 eV, the lowest energy that is looked at, so no onset is given.", "The absorption of a small sphere of it in water has no strong, clear peak between 0.5 and 5 eV, but rises to 46 μm² per μm³ by 5 eV. The sphere's plasmon needs ε₁ near −3.5 and a small ε₂.", "From 4.97 eV to 5.15 eV, ε₁ is negative for one polarisation and positive for another. But to count as hyperbolic it has to be larger in size than ε₂ in both, and no such range is 0.05 eV wide. Within that stretch it comes nearest at 5.06 eV, where ε is −0.75 + 9.6i at 33° from a and 0.95 + 11i at 52° from c."]}, "run_times": {"this_property": ["r²SCAN+rVV10 single point with independent-particle optics (8 atoms, 240 k-points, 120-point k-mesh for the optics, 173 bands, k·p interpolation between the k-points): 41 s on 16 vCPUs (AMD EPYC)."]}}